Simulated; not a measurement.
{"formula": "AlMoF6", "space_group": "Fm-3m", "property": "phonon spectrum", "method": {"name": "harmonic phonons by finite displacements in r²SCAN+U", "program": "Our DFT code for the forces and phonopy 4.13 for the interpolation, with our own scripts for the force constants and sums", "known_error": "In our tests of r²SCAN, 11 of 136 crystals with a measured structure had an imaginary mode, and in 7 crystals whose lowest mode was at 20i to 73i cm⁻¹, VASP's lay within 9 cm⁻¹ of it."}, "notes": ["The force constants are from frozen waves at 4 distinct wavevectors, on a superlattice that is at least 10 Å across.", "Its magnetic state has less symmetry than its space group, as has any distortion that comes with it, which can split modes, and where it makes two kinds of one named point, the softer is listed.", "The LO–TO splitting is from Born charges and ε∞ found by perturbation theory in our DFT code with PBEsol+U, on the crystal as relaxed in PBEsol+U, with a U of 4.38 eV on Mo, so the longitudinal modes and the highest frequency are less sure than the rest.", "The optical frequencies at Γ are without the shift of the longitudinal modes.", "The zone's boundary is listed only where a wave doubles the cell.", "The dispersion's lines are in the reciprocal axes of the conventional cell, and run from Γ up to the wave that doubles the primitive cell. A point with * is interpolated, which is least sure for the lowest branches, and can make a real mode imaginary. At ζ = 0 the longitudinal modes have their shift for that direction. The moments make some equivalent directions unlike. Each line is only one of those, and its indices don't say which.", "A negative frequency is an imaginary one.", "The remaining notes are on the crystal's structure and ground state.", "The gap in r²SCAN+U may be too narrow, but a U on Mo or W can also open a gap in a crystal that is really a metal.", "r²SCAN+U can choose the wrong magnetic order, or give one to a crystal that really has none."], "caution": "Some of these results are doubtful; see the notes after them.", "structure": {"cell": {"a": 7.715}, "sites": [["Al", "4a", 0, 0, 0], ["Mo", "4b", 0.5, 0.5, 0.5], ["F", "24e", 0.2333, 0, 0]], "relaxed_in": "r²SCAN+U (U = 2.7 eV on Mo)", "starting_structure": "a calculated one, made by putting other elements into a structure from the Materials Project or the Crystallography Open Database and relaxing it with the learned potential PET-OMat"}, "values": {"has_imaginary_modes": true, "most_imaginary_frequency_cm-1": -67, "most_imaginary_at": "Γ", "highest_frequency_cm-1": 750, "optical_frequencies_at_gamma_cm-1": [-67, -67, -67, 199, 199, 199, 252, 252, 252, 285, 285, 285, 447, 447, 447, 523, 523, 595, 595, 595, 702], "highest_longitudinal_frequency_at_gamma_cm-1": 744, "frequencies_at_zone_boundary_cm-1": {"X": [-67, 92, 92, 103, 103, 150, 201, 201, 203, 205, 235, 235, 255, 255, 288, 461, 461, 488, 524, 595, 595, 595, 625, 683], "L": [93, 94, 109, 145, 145, 156, 196, 196, 196, 220, 220, 221, 288, 288, 307, 411, 411, 441, 500, 500, 622, 622, 697, 750]}, "dispersion_cm-1": {"(ζ, 0, 0)": {"ζ = 0": [-67, -67, -67, 0, 0, 0, 199, 199, 199, 252, 252, 285, 285, 285, 291, 447, 447, 451, 523, 523, 595, 595, 702, 744], "ζ = 1/4*": [-66, -38, -37, 33, 33, 93, 195, 195, 200, 248, 249, 283, 284, 284, 285, 434, 451, 451, 523, 525, 595, 595, 701, 744], "ζ = 1/2*": [-66, 53, 53, 83, 84, 165, 186, 186, 201, 242, 242, 247, 279, 279, 286, 424, 458, 458, 524, 534, 596, 596, 697, 727], "ζ = 3/4*": [-66, 75, 75, 110, 110, 185, 189, 189, 199, 203, 237, 237, 266, 266, 287, 459, 461, 461, 524, 557, 595, 595, 679, 689], "ζ = 1": [-67, 92, 92, 103, 103, 150, 201, 201, 203, 205, 235, 235, 255, 255, 288, 461, 461, 488, 524, 595, 595, 595, 625, 683]}, "(ζ, ζ, 0)": {"ζ = 0": [-67, -67, -67, 0, 0, 0, 199, 199, 199, 252, 252, 285, 285, 285, 291, 447, 447, 451, 523, 523, 595, 595, 702, 744], "ζ = 1/4*": [-37, -34, 36, 47, 89, 106, 191, 192, 200, 244, 248, 268, 284, 285, 297, 426, 440, 455, 510, 524, 596, 610, 700, 745], "ζ = 1/2*": [64, 80, 97, 98, 147, 180, 180, 181, 196, 225, 234, 236, 279, 281, 296, 407, 431, 470, 499, 531, 596, 621, 694, 731], "ζ = 3/4*": [40, 90, 103, 124, 140, 142, 188, 197, 200, 207, 229, 236, 266, 267, 288, 436, 448, 482, 510, 555, 596, 610, 673, 694], "ζ = 1": [-67, 92, 92, 103, 103, 150, 201, 201, 203, 205, 235, 235, 255, 255, 288, 461, 461, 488, 524, 595, 595, 595, 625, 683]}, "(ζ, ζ, ζ)": {"ζ = 0": [-67, -67, -67, 0, 0, 0, 199, 199, 199, 252, 252, 285, 285, 285, 291, 447, 447, 451, 523, 523, 595, 595, 702, 744], "ζ = 1/8*": [-54, -53, -53, 49, 49, 61, 195, 198, 198, 250, 250, 276, 285, 285, 297, 442, 442, 449, 519, 519, 600, 600, 701, 745], "ζ = 1/4*": [36, 37, 42, 94, 94, 117, 184, 196, 196, 243, 243, 260, 285, 285, 302, 430, 430, 446, 510, 510, 611, 611, 699, 747], "ζ = 3/8*": [79, 80, 89, 130, 131, 166, 168, 194, 194, 230, 230, 240, 287, 287, 306, 417, 417, 443, 502, 502, 619, 619, 697, 749], "ζ = 1/2": [93, 94, 109, 145, 145, 156, 196, 196, 196, 220, 220, 221, 288, 288, 307, 411, 411, 441, 500, 500, 622, 622, 697, 750]}}, "density_of_states": {"bin_width_cm-1": 40, "percent_of_modes": [1, 4, 10, 6, 14, 10, 7, 8, 0, 0, 5, 7, 5, 3, 3, 6, 1, 6, 2], "percent_imaginary": 1.8}, "mean_frequency_cm-1": null, "zero_point_energy_meV_per_atom": null, "vibrational_entropy_J_per_K_mol_atoms": null, "isochoric_heat_capacity_J_per_K_mol_atoms": null}, "ground_state": {"method": "r²SCAN+U", "program": "our DFT code", "energy_above_hull_meV_per_atom": 25, "magnetic_order": "antiferromagnetic"}, "notes_on_the_results": {"notes": ["There are imaginary modes at 3 of the 4 wavevectors that were calculated. The lowest calculated mode is 67i cm⁻¹ at Γ. It has 100% of its kinetic energy on F. F moves furthest. So the crystal would distort at 0 K, unless zero-point motion prevents it. Heat can make such a structure stable, which harmonic phonons can't show.", "The sums over the modes don't count as values, since they need every mode to be real. With every imaginary mode, which is 1.8% of all, taken as a real one of the same size, the sums over the zone give a mean frequency of 322 cm⁻¹, a zero-point energy of 59.8 meV per atom, and at 298 K an entropy of 22.9 and a heat capacity of 19.8 J/(K·mol of atoms). The lowest gap in the spectrum runs from 307 to 407 cm⁻¹.", "The forces are those of its calculated antiferromagnetic order at 0 K."]}, "run_times": {"this_property": ["Our DFT code, r²SCAN+U single point (16 atoms, 64 k-points, spin-polarised): 15 s on 4 vCPUs (AMD EPYC).", "Our DFT code, r²SCAN+U single point, 24 runs (spin-polarised): from 8 s (16 atoms, 64 k-points) to 22 s (32 atoms, 32 k-points) on 16 vCPUs (AMD EPYC), summing to 6.0 min.", "Our DFT code, PBEsol+U single point, 2 runs (16 atoms, spin-polarised): 8 s (36 k-points) and 20 s (245 k-points) on 4 vCPUs (AMD EPYC).", "Our DFT code, PBEsol+U relaxation (16 atoms, 36 k-points, spin-polarised, 5 steps): 18 s on 4 vCPUs (AMD EPYC).", "Our DFT code, PBEsol+U single point with band energies (16 atoms, 245 k-points, bands at 49 k-points, spin-polarised): 15 s on 16 vCPUs (AMD EPYC).", "Our DFT code, PBEsol+U single point with band energies (16 atoms, 245 k-points, bands at 4 k-points, spin-polarised): 23 s on 4 vCPUs (AMD EPYC).", "Our DFT code, PBEsol+U DFPT permittivity and Born charges with their ground state (16 atoms, 36 k-points, further k-points of its own for the field's response, spin-polarised): 25 s on 16 vCPUs (AMD EPYC).", "phonopy, phonon spectrum and thermal properties from given force constants (8 atoms): 2 s on 4 vCPUs (AMD EPYC).", "phonopy, phonon density of states from given force constants (8 atoms): 2 s on 4 vCPUs (AMD EPYC).", "phonopy, phonon dispersion from given force constants (8 atoms): 1 s on 4 vCPUs (AMD EPYC).", "Together these used 1.9 vCPU-hours."]}}